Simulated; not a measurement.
{"formula": "Ba4Sr3Au", "space_group": "P4/mmm", "property": "Bader charges", "method": {"name": "r²SCAN, with Bader's analysis of the density", "program": "our DFT code", "known_error": "In our tests on over 100 crystals, our DFT code's and VASP's mean charges of an element differed by 0.01 e in the median, and by about 0.3 e at most, in perchlorates, where our DFT code's match a calculation with all the electrons."}, "notes": ["Sites are numbered by element in the order of the structure's list, and are given only where an element's atoms differ by 0.05 e or more.", "A Bader charge is not an oxidation state: in a salt it's usually smaller, and in an alloy it also counts how the atoms share the space.", "Our own script averages the atoms' charges, and gives any maximum of the density on a bond between two like atoms of a non-metal or metalloid to those atoms.", "The values leave out spin–orbit coupling.", "The remaining notes are on the crystal's structure and ground state.", "r²SCAN can give a metal moments that are too large, or that the real one lacks, and can choose the wrong order."], "caution": "Some of these results are doubtful; see the notes after them.", "values": {"mean_charges_e": null}, "structure": {"cell": {"a": 4.15, "c": 24.647}, "sites": [["Ba", "2g", 0, 0, 0.1403], ["Ba", "2g", 0, 0, 0.4245], ["Sr", "1c", 0.5, 0.5, 0], ["Sr", "2h", 0.5, 0.5, 0.2795], ["Au", "1d", 0.5, 0.5, 0.5]], "relaxed_in": "r²SCAN", "starting_structure": "a calculated one from the Alexandria database"}, "ground_state": {"method": "r²SCAN", "program": "our DFT code", "energy_above_hull_meV_per_atom": 36, "magnetic_order": "ferromagnetic", "kind_of_order_is_decided_in_this_method": false}, "notes_on_the_results": {"notes": ["A run for this analysis departs from the ground state's: the energy differs by over 25 meV per atom and a moment differs by 0.58 μB. So one of the two isn't converged, or they are in different states. For that reason its figures, which follow, don't count as the crystal's values.", "Bader charges, in e, as each element's mean: Ba +0.65, Sr −0.33 and Au −1.62.", "Where an element's atoms differ, their charges by site are: Ba1 +0.35 and Ba2 +0.95.", "The atoms' regions have mean volumes, in Å³, of: Ba 45.2, Sr 66.5 and Au 44.4.", "The remaining notes are on the crystal's structure and ground state.", "The magnetic order is undecided, since a rougher run with opposed spins, which are slight within the atomic spheres, ended near or below parallel spins and wasn't followed up."]}, "run_times": {"this_property": ["Our DFT code, r²SCAN single point with Bader charges, 2 runs (8 atoms, 200 k-points, spin-polarised): 3.5 to 6.7 min each on 4 vCPUs (AMD EPYC)."]}}